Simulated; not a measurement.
{"formula": "LaS2", "space_group": "Pnma", "property": "phonon spectrum", "method": {"name": "harmonic phonons by finite displacements in r²SCAN", "program": "The DFT code for the forces and phonopy 4.13 for the interpolation, with our own scripts for the force constants and sums", "known_error": "In our tests of r²SCAN on insulators without moments, the highest optical frequency at Γ, without any longitudinal shift, was typically 1.3% from the measured one (91 crystals) and the entropy at 298 K 1.2% (62), with nine in ten within about 6 and 4%, but one soft polar mode was 30% too low."}, "notes": ["The force constants are from frozen waves at 8 distinct wavevectors, on a superlattice that is at least 8 Å across.", "The LO–TO splitting is from Born charges and ε∞ found by perturbation theory with r²SCAN.", "The optical frequencies at Γ are without the shift of the longitudinal modes.", "On a superlattice under 10 Å across the displacements may be off by 5% or more, since it has few of the long waves on which they rest.", "The sums over the modes are given whether or not the crystal survives to each temperature, and leave out anharmonicity and thermal expansion.", "An instability between the calculated wavevectors could be missed, as could a weak one to a uniform strain.", "The Debye temperature is that of a Debye spectrum with the same mean frequency, and can lie far from the usual one, which rests on the sound waves.", "The dispersion's lines are in the reciprocal axes of the conventional cell, and run from Γ up to the wave that doubles the primitive cell. A point with * is interpolated, which is least sure for the lowest branches, and can make a real mode imaginary. At ζ = 0 the longitudinal modes have their shift for that direction. On a superlattice under 10 Å across, a low mode with * can be off by half or more, as one was in our test of HfVGe.", "Wavevectors q are in the reciprocal axes of the conventional cell."], "values": {"has_imaginary_modes": false, "highest_frequency_cm-1": 447, "optical_frequencies_at_gamma_cm-1": [46, 49, 52, 53, 67, 73, 78, 79, 82, 83, 84, 88, 90, 92, 101, 102, 121, 123, 133, 137, 145, 147, 152, 154, 155, 155, 156, 157, 157, 165, 168, 169, 171, 172, 175, 182, 187, 189, 197, 204, 217, 218, 220, 226, 226, 231, 236, 236, 238, 244, 249, 254, 255, 259, 260, 261, 261, 263, 278, 279, 279, 282, 282, 284, 287, 434, 434, 444, 445], "highest_longitudinal_frequency_at_gamma_cm-1": 447, "frequencies_at_zone_boundary_cm-1": {"q = (0, 1/2, 0)": [26, 26, 27, 27, 54, 54, 64, 64, 68, 68, 79, 79, 85, 85, 86, 86, 90, 90, 121, 121, 130, 130, 139, 139, 150, 150, 153, 153, 156, 156, 161, 161, 162, 162, 170, 170, 178, 178, 180, 180, 202, 202, 217, 217, 226, 226, 226, 226, 236, 236, 241, 241, 254, 254, 254, 254, 260, 260, 261, 261, 277, 277, 280, 280, 286, 286, 286, 286, 434, 434, 444, 444], "q = (1/2, 0, 0)": [51, 51, 54, 54, 64, 64, 66, 66, 77, 77, 81, 81, 87, 87, 99, 99, 118, 118, 119, 119, 122, 122, 126, 126, 142, 142, 146, 146, 155, 155, 159, 159, 166, 166, 170, 170, 174, 174, 187, 187, 193, 193, 207, 207, 222, 222, 224, 224, 230, 230, 242, 242, 254, 254, 257, 257, 257, 257, 266, 266, 279, 279, 280, 280, 285, 285, 285, 285, 439, 439, 440, 440], "q = (1/2, 1/2, 0)": [55, 55, 55, 55, 64, 64, 64, 64, 74, 74, 74, 74, 98, 98, 98, 98, 114, 114, 114, 114, 126, 126, 126, 126, 144, 144, 144, 144, 156, 156, 156, 156, 170, 170, 170, 170, 176, 176, 176, 176, 203, 203, 203, 203, 222, 222, 222, 222, 237, 237, 237, 237, 256, 256, 256, 256, 262, 262, 262, 262, 279, 279, 279, 279, 286, 286, 286, 286, 439, 439, 439, 439], "q = (0, 0, 1/2)": [78, 78, 79, 79, 83, 83, 90, 90, 91, 91, 94, 94, 106, 106, 110, 110, 111, 111, 118, 118, 119, 119, 134, 134, 145, 145, 150, 150, 156, 156, 159, 159, 176, 176, 177, 177, 186, 186, 188, 188, 203, 203, 203, 203, 217, 217, 219, 219, 224, 224, 234, 234, 235, 235, 237, 237, 238, 238, 241, 241, 260, 260, 277, 277, 280, 280, 286, 286, 434, 434, 439, 439], "q = (0, 1/2, 1/2)": [78, 78, 80, 80, 81, 81, 87, 87, 93, 93, 96, 96, 106, 106, 110, 110, 113, 113, 114, 114, 119, 119, 134, 134, 148, 148, 150, 150, 155, 155, 157, 157, 176, 176, 179, 179, 179, 179, 196, 196, 200, 200, 204, 204, 217, 217, 220, 220, 227, 227, 230, 230, 236, 236, 238, 238, 239, 239, 240, 240, 260, 260, 277, 277, 280, 280, 285, 285, 434, 434, 439, 439], "q = (1/2, 0, 1/2)": [79, 79, 86, 86, 88, 88, 90, 90, 93, 93, 99, 99, 100, 100, 101, 101, 116, 116, 119, 119, 126, 126, 135, 135, 141, 141, 148, 148, 154, 154, 164, 164, 173, 173, 186, 186, 191, 191, 192, 192, 192, 192, 199, 199, 219, 219, 220, 220, 226, 226, 227, 227, 230, 230, 235, 235, 249, 249, 258, 258, 261, 261, 267, 267, 276, 276, 279, 279, 437, 437, 437, 437], "q = (1/2, 1/2, 1/2)": [82, 82, 82, 82, 89, 89, 89, 89, 95, 95, 95, 95, 101, 101, 101, 101, 118, 118, 118, 118, 129, 129, 129, 129, 146, 146, 146, 146, 158, 158, 158, 158, 180, 180, 180, 180, 189, 189, 189, 189, 198, 198, 198, 198, 219, 219, 219, 219, 227, 227, 227, 227, 232, 232, 232, 232, 253, 253, 253, 253, 265, 265, 265, 265, 278, 278, 278, 278, 437, 437, 437, 437]}, "dispersion_cm-1": {"(ζ, 0, 0)": {"ζ = 0": [0, 0, 0, 46, 49, 52, 53, 67, 73, 78, 79, 82, 83, 84, 88, 90, 92, 102, 102, 121, 126, 133, 137, 145, 147, 152, 154, 155, 155, 156, 157, 165, 168, 169, 171, 172, 175, 182, 187, 189, 190, 197, 204, 217, 218, 220, 225, 231, 236, 236, 238, 244, 249, 249, 255, 259, 260, 261, 261, 263, 278, 279, 279, 280, 282, 282, 285, 287, 434, 434, 445, 447], "ζ = 1/4*": [27, 31, 51, 52, 58, 61, 66, 66, 75, 76, 76, 81, 82, 86, 88, 90, 100, 102, 108, 127, 132, 133, 134, 139, 143, 147, 147, 152, 154, 155, 157, 160, 166, 169, 170, 172, 173, 179, 187, 188, 191, 195, 205, 214, 216, 220, 223, 232, 232, 236, 238, 244, 251, 251, 255, 258, 260, 262, 262, 266, 277, 280, 281, 281, 281, 283, 284, 287, 435, 436, 443, 444], "ζ = 1/2": [51, 51, 54, 54, 64, 64, 66, 66, 77, 77, 81, 81, 87, 87, 99, 99, 118, 118, 119, 119, 122, 122, 126, 126, 142, 142, 146, 146, 155, 155, 159, 159, 166, 166, 170, 170, 174, 174, 187, 187, 193, 193, 207, 207, 222, 222, 224, 224, 230, 230, 242, 242, 254, 254, 257, 257, 257, 257, 266, 266, 279, 279, 280, 280, 285, 285, 285, 285, 439, 439, 440, 440]}, "(0, ζ, 0)": {"ζ = 0": [0, 0, 0, 46, 49, 52, 53, 67, 73, 78, 79, 82, 83, 86, 88, 90, 92, 101, 102, 121, 123, 133, 137, 145, 147, 152, 154, 155, 155, 156, 157, 157, 165, 168, 169, 171, 172, 175, 182, 189, 197, 204, 217, 218, 220, 225, 226, 231, 236, 236, 238, 244, 249, 254, 255, 256, 259, 260, 261, 263, 276, 279, 279, 282, 282, 284, 287, 288, 434, 434, 444, 445], "ζ = 1/4*": [13, 14, 28, 38, 39, 59, 60, 66, 72, 77, 78, 81, 83, 84, 86, 88, 89, 92, 117, 121, 124, 132, 137, 143, 148, 152, 153, 155, 156, 157, 158, 158, 164, 166, 169, 171, 174, 176, 181, 185, 199, 204, 217, 217, 222, 225, 226, 230, 236, 236, 239, 243, 250, 254, 255, 257, 257, 260, 262, 262, 276, 278, 279, 281, 284, 285, 287, 288, 434, 434, 444, 445], "ζ = 1/2": [26, 26, 27, 27, 54, 54, 64, 64, 68, 68, 79, 79, 85, 85, 86, 86, 90, 90, 121, 121, 130, 130, 139, 139, 150, 150, 153, 153, 156, 156, 161, 161, 162, 162, 170, 170, 178, 178, 180, 180, 202, 202, 217, 217, 226, 226, 226, 226, 236, 236, 241, 241, 254, 254, 254, 254, 260, 260, 261, 261, 277, 277, 280, 280, 286, 286, 286, 286, 434, 434, 444, 444]}, "(0, 0, ζ)": {"ζ = 0": [0, 0, 0, 46, 49, 52, 53, 67, 73, 78, 79, 82, 83, 84, 88, 90, 96, 101, 102, 121, 123, 133, 138, 145, 147, 152, 154, 155, 156, 157, 157, 162, 168, 169, 171, 172, 172, 175, 187, 189, 197, 204, 212, 217, 220, 225, 226, 231, 236, 236, 238, 244, 246, 249, 254, 255, 259, 260, 261, 261, 263, 278, 279, 282, 282, 284, 287, 299, 434, 435, 444, 445], "ζ = 1/4*": [47, 51, 63, 65, 71, 72, 76, 82, 83, 86, 89, 90, 91, 93, 101, 102, 116, 120, 125, 126, 126, 129, 135, 139, 141, 142, 148, 151, 155, 157, 159, 161, 165, 166, 169, 170, 176, 179, 186, 186, 189, 200, 205, 209, 218, 222, 226, 230, 234, 234, 236, 237, 240, 244, 244, 246, 251, 253, 254, 259, 259, 260, 277, 278, 280, 284, 287, 293, 434, 434, 442, 442], "ζ = 1/2": [78, 78, 79, 79, 83, 83, 90, 90, 91, 91, 94, 94, 106, 106, 110, 110, 111, 111, 118, 118, 119, 119, 134, 134, 145, 145, 150, 150, 156, 156, 159, 159, 176, 176, 177, 177, 186, 186, 188, 188, 203, 203, 203, 203, 217, 217, 219, 219, 224, 224, 234, 234, 235, 235, 237, 237, 238, 238, 241, 241, 260, 260, 277, 277, 280, 280, 286, 286, 434, 434, 439, 439]}}, "density_of_states": {"bin_width_cm-1": 25, "percent_of_modes": [0, 1, 5, 14, 8, 9, 11, 9, 8, 12, 9, 8, 0, 0, 0, 0, 0, 6]}, "mean_frequency_cm-1": 187, "mean_frequency_by_element_cm-1": {"La": 112, "S": 225}, "debye_temperature_of_the_mean_frequency_K": 360, "widest_gap_cm-1": 134, "branch_groups": [{"branches": 68, "range_cm-1": [0, 299], "kinetic_energy_percent": {"S": 65, "La": 35}}, {"branches": 4, "range_cm-1": [433, 447], "kinetic_energy_percent": {"S": 100}}], "zero_point_energy_meV_per_atom": 34.9, "vibrational_free_energy_meV_per_atom": {"50 K": 34, "100 K": 31, "200 K": 14, "298 K": -14, "600 K": -142, "1000 K": -370}, "vibrational_entropy_J_per_K_mol_atoms": {"50 K": 2.9, "100 K": 10.1, "200 K": 22.7, "298 K": 31.5, "600 K": 48.2, "1000 K": 60.8}, "isochoric_heat_capacity_J_per_K_mol_atoms": {"50 K": 6.3, "100 K": 14.6, "200 K": 21.1, "298 K": 23.0, "600 K": 24.4, "1000 K": 24.8}, "isochoric_specific_heat_at_298_K_J_per_g_K": 0.34, "mean_on_site_force_constant_N_per_m": {"La": 119, "S": 109}, "rms_displacement_along_one_axis_at_298_K_Å": {"La": 0.083, "S": 0.091}, "rms_displacement_along_one_axis_at_0_K_Å": {"La": 0.036, "S": 0.052}, "rms_displacement_by_axis_at_298_K_Å": {"La": {"a": 0.08, "b": 0.085, "c": 0.083}, "S": {"a": 0.091, "b": 0.088, "c": 0.095}}}, "structure": {"cell": {"a": 8.183, "b": 16.423, "c": 4.165}, "sites": [["La", "8d", 0.13, 0.1117, 0.216], ["S", "4c", 0.0995, 0.25, 0.6592], ["S", "4c", 0.3939, 0.25, 0.143], ["S", "8d", 0.1255, 0.5672, 0.2378]], "relaxed_in": "r²SCAN", "starting_structure": "a measured one from the Crystallography Open Database"}, "ground_state": {"method": "r²SCAN", "program": "dft", "energy_above_hull_meV_per_atom": 0, "magnetic_order": "none"}, "notes_on_the_results": {"notes": ["The zone's boundary is listed only where a wave doubles the cell. The softest mode there has 71% of its kinetic energy on La and 29% on S, and moves the atoms mostly along c.", "The remaining notes are on the crystal's structure and ground state.", "At its size, the gap in r²SCAN is typically 20 to 40% too narrow, by our tests, and can be under half the real one."]}, "run_times": {"this_property": ["r²SCAN single point, 88 runs: from 23 s (24 atoms, 96 k-points) to 3.5 min (48 atoms, 48 k-points) on 16 vCPUs, summing to 2.2 h.", "r²SCAN DFPT permittivity and Born charges with their ground state (24 atoms, 40 k-points, further k-points of its own for the field's response): 1.9 min on 16 vCPUs (AMD EPYC).", "phonopy, phonon spectrum and thermal properties from given force constants (24 atoms): 4 s on 4 vCPUs (AMD EPYC).", "phonopy, phonon density of states from given force constants (24 atoms): 3 s on 4 vCPUs (AMD EPYC).", "phonopy, phonon dispersion from given force constants (24 atoms): 2 s on 4 vCPUs (AMD EPYC).", "Together these used 36 vCPU-hours."]}}